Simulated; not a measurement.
{"reaction": "In(nacnac)3 → In(nacnac)2 + nacnac", "what": "Loss of nacnac from tris(N,N'-dimethyl-2,4-pentanediiminato)indium as a radical, in the gas", "ligands": {"nacnac": "N,N'-dimethyl-2,4-pentanediiminato"}, "about": "Each species is calculated as one uncharged molecule in vacuum, in its lowest form found, whatever its form in a real solid, liquid or vapour. Molecules are chosen to fill series, and some have never been made.", "series": ["Loss of nacnac from M(nacnac)3 as a radical, in the gas", "Loss of X from InX3 as a radical, in the gas"], "method": {"program": "The DFT code, in Gaussian basis sets, with all electrons and scalar relativity (X2C).", "structures": "Shapes, conformers and spins were searched with the learned potential OrbMol-v2. The lowest few of each spin were then relaxed in PBE0-D3(BJ), which also gave the harmonic vibrations. That used x2c-TZVPPall on C and H, and the energies' basis on other atoms.", "energies": "Single points on those structures, each with a search for lower electronic states, in x2c-TZVPPall (quadruple zeta from K on) with added diffuse functions, and with no counterpoise correction. Open shells are unrestricted, and so is a singlet where that lowers it. Each species has the spin that is lowest in ωB97M-V, which is the main method. ωB97M(2) is a double hybrid.", "thermal_terms": "An ideal gas at 1 bar, of rigid rotors with PBE0-D3(BJ)'s unscaled harmonic vibrations. The entropy of modes under about 100 cm⁻¹ is damped by Grimme's formula. Only one conformer counts, so entropies and free energies of floppy molecules are rough. All the methods share these terms, and the spin–orbit shift.", "charges_and_bond_orders": "Intrinsic charges and spin populations come from the DFT code's own form of intrinsic atomic orbitals, and bond orders are Wiberg–Mayer indices in similar orbitals.", "spin_orbit_coupling": "Its shift is that of self-consistent two-component PBE0, in a triple-zeta basis with spin–orbit core potentials on heavy atoms. A light degenerate radical has its first-order lowering instead, and a free F, Cl or Br atom has its hydride's shift plus that lowering (an atom's from the DFT code's built-in PBE atom)."}, "check_against_measurements": "This reaction counts as unchecked, as the check had too few cases like it. On 36 measured main-group bond enthalpies (nearly all to H, halogens or alkyls, and none of them to Ga or In), ωB97M-V is off by a mean of 10 kJ/mol (3.1%), and passes the marks that were set beforehand.", "check_of_the_search": "Of 139 random reactions that were searched again, with 2.5 times the effort and other random starts, 0 of 263 species and 2 of 32 saddles came out over 4 kJ/mol lower. The largest fall in a barrier was 41 kJ/mol (13%). The reaction enthalpies moved by a mean of 0.1 kJ/mol (0.04%). That leaves out 1 whose repeat hadn't ended.", "products_less_reactants": {"enthalpy_at_298_K_kJ_per_mol": {"ωB97M-V": 352.9, "PBE0-D3(BJ)": 328.6, "r²SCAN-D4": 322.4, "ωB97M(2)": 358.3}, "agreement": "The 4 values agree on its sign. They span 36 kJ/mol, or 10% of ωB97M-V's.", "its_parts_kJ_per_mol": {"ωB97M-V electronic energy": 366.5, "spin–orbit shift": -0.1, "PBE0-D3(BJ) zero-point energy": -16.8, "heating to 298 K": 3.3}, "PBE0-D3(BJ)_entropy_at_298_K_J_per_mol_K": 258, "ωB97M-V_Gibbs_energy_at_1_bar_kJ_per_mol": {"298 K": 276, "500 K": 224, "700 K": 173}, "D3(BJ)_dispersion's_part_of_PBE0's_value_kJ_per_mol": 61.9}, "the_broken_bond_in_PBE0-D3(BJ)": {"ligand": "nacnac", "binds": "by 2 of its 2 possible donor atoms", "distances_Å": {"In–N": [2.244, 2.245]}, "sum_of_those_bonds'_orders": 0.92, "ligand's_intrinsic_charge_e": -0.34, "ligand's_Bader_charge_e": -0.61, "electronic_energy_to_part_the_unrelaxed_fragments_kJ_per_mol": 394, "their_relaxation_afterwards_kJ_per_mol": {"the rest": -9, "the ligand": -44}}, "ceilings_on_the_rate": {"method": "A rough ceiling, as no path was searched: the equilibrium constant, times the rate at which the two products would rejoin if every collision of hard spheres 5 Å across did so, and at most kT/h. A barrier to rejoining, a change of spin or the need to line up makes the real rate lower, perhaps by powers of ten. It's the forward rate alone, in the high-pressure limit, so a small molecule at a reactor's pressure can be far slower, and a surface far faster. The rates aren't checked against measurements, and an error of 10 kJ/mol changes one 8-fold at 300 °C. The methods share their entropies, whose error can be tenfold too, and isn't in the spread.", "200 °C": {"log10_of_the_rate_per_s": {"ωB97M-V": -15.9, "PBE0-D3(BJ)": -13.2, "r²SCAN-D4": -12.5, "ωB97M(2)": -16.5}, "spread_across_methods_in_powers_of_ten": 4.0, "in_ωB97M-V": {"set_by": "the products' parting", "ΔH_kJ_per_mol": 352, "log10_of_the_prefactor_of_exp(−ΔH/RT)_per_s": 22.9}}, "300 °C": {"log10_of_the_rate_per_s": {"ωB97M-V": -9.1, "PBE0-D3(BJ)": -6.9, "r²SCAN-D4": -6.4, "ωB97M(2)": -9.6}, "spread_across_methods_in_powers_of_ten": 3.3, "in_ωB97M-V": {"set_by": "the products' parting", "ΔH_kJ_per_mol": 351, "log10_of_the_prefactor_of_exp(−ΔH/RT)_per_s": 22.8}}, "400 °C": {"log10_of_the_rate_per_s": {"ωB97M-V": -4.4, "PBE0-D3(BJ)": -2.5, "r²SCAN-D4": -2.0, "ωB97M(2)": -4.8}, "spread_across_methods_in_powers_of_ten": 2.8, "in_ωB97M-V": {"set_by": "the products' parting", "ΔH_kJ_per_mol": 350, "log10_of_the_prefactor_of_exp(−ΔH/RT)_per_s": 22.7}}}, "species": [{"species": "In(nacnac)3", "name": "tris(N,N'-dimethyl-2,4-pentanediiminato)indium", "formula": "C21H39InN6", "spin": "singlet", "starts_relaxed": {"by the learned potential": 32, "by DFT, until clearly higher": 1}, "in_PBE0-D3(BJ)": {"bonds_to_the_centre": [{"ligand": "nacnac", "count": 2, "binds": "by 2 of its 2 possible donor atoms", "distances_Å": {"In–N": [2.217, 2.256]}, "sum_of_those_bonds'_orders": 0.87, "ligand's_intrinsic_charge_e": -0.35}, {"ligand": "nacnac", "count": 1, "binds": "by 2 of its 2 possible donor atoms", "distances_Å": {"In–N": [2.244, 2.245]}, "sum_of_those_bonds'_orders": 0.92, "ligand's_intrinsic_charge_e": -0.34}], "angles_degrees": {"N–In–N": [84, 86, 88, 89, 93, 98, 171, 178]}, "centre's_charge_e": {"intrinsic": 1.03, "Bader": 1.85}, "dipole_moment_D": 0.02, "highest_filled_level_eV": -4.99, "orbital_gap_eV": 4.57, "zero_point_energy_kJ_per_mol": 1528.3, "entropy_at_298_K_J_per_mol_K": 856, "strongest_harmonic_infrared_bands_[cm⁻¹,km/mol]": [[1548, 213], [1561, 1067], [1581, 710], [1632, 909], [3004, 302]], "atoms_Å": "In 0.000 0.000 0.000; C -0.337 2.776 -3.548; C 0.238 1.974 -2.413; N -0.549 1.608 -1.424; C -1.915 2.075 -1.390; C 1.607 1.675 -2.496; C 2.475 1.183 -1.506; C 3.938 1.181 -1.856; N 2.099 0.766 -0.317; C 3.118 0.445 0.656; H -1.207 2.275 -3.981; H -0.677 3.753 -3.197; H 0.402 2.934 -4.330; H -2.366 1.795 -0.438; H -2.532 1.638 -2.187; H -1.986 3.164 -1.482; H 2.087 1.981 -3.414; H 4.496 1.865 -1.212; H 4.365 0.186 -1.710; H 4.095 1.482 -2.889; H 2.642 0.202 1.606; H 3.798 1.285 0.835; H 3.719 -0.423 0.364; C 2.513 -3.344 1.706; C 1.740 -2.490 0.739; N 0.814 -1.677 1.200; C 0.481 -1.700 2.605; C 2.070 -2.635 -0.617; C 1.379 -2.190 -1.757; C 1.888 -2.702 -3.077; N 0.328 -1.399 -1.738; C -0.378 -1.159 -2.976; H 2.965 -2.734 2.493; H 1.854 -4.060 2.202; H 3.298 -3.900 1.198; H 1.291 -1.311 3.238; H -0.394 -1.075 2.776; H 0.243 -2.707 2.962; H 2.910 -3.285 -0.817; H 1.144 -3.337 -3.564; H 2.092 -1.872 -3.758; H 2.799 -3.283 -2.948; H -1.264 -0.559 -2.771; H -0.713 -2.089 -3.448; H 0.226 -0.606 -3.703; C -4.218 -1.043 1.510; C -2.883 -0.365 1.339; N -2.064 -0.789 0.401; C -2.463 -1.940 -0.380; C -2.630 0.687 2.233; C -1.505 1.513 2.384; C -1.625 2.570 3.450; N -0.396 1.434 1.680; C 0.632 2.424 1.921; H -4.827 -0.523 2.245; H -4.088 -2.075 1.843; H -4.764 -1.081 0.565; H -1.601 -2.309 -0.929; H -2.832 -2.761 0.242; H -3.250 -1.696 -1.106; H -3.437 0.897 2.919; H -0.779 2.532 4.139; H -1.628 3.569 3.007; H -2.545 2.448 4.017; H 1.158 2.253 2.869; H 1.362 2.376 1.117; H 0.236 3.443 1.943"}}, {"species": "In(nacnac)2", "name": "bis(N,N'-dimethyl-2,4-pentanediiminato)indium", "formula": "C14H26InN4", "spin": "doublet", "⟨S²⟩_in_ωB97M-V": 0.753, "starts_relaxed": {"by the learned potential": 32, "by DFT, until clearly higher": 1}, "in_PBE0-D3(BJ)": {"bonds_to_the_centre": [{"ligand": "nacnac", "count": 2, "binds": "by 2 of its 2 possible donor atoms", "distances_Å": {"In–N": [2.209, 2.266]}, "sum_of_those_bonds'_orders": 0.99, "ligand's_intrinsic_charge_e": -0.31}], "angles_degrees": {"N–In–N": [84, 94, 98, 177]}, "centre's_charge_e": {"intrinsic": 0.63, "Bader": 1.2}, "centre's_intrinsic_spin_population": 0.72, "dipole_moment_D": 1.26, "highest_filled_level_eV": -3.82, "orbital_gap_eV": 2.48, "zero_point_energy_kJ_per_mol": 1015.1, "entropy_at_298_K_J_per_mol_K": 678, "strongest_harmonic_infrared_bands_[cm⁻¹,km/mol]": [[1426, 240], [1540, 806], [1578, 355], [1627, 737], [3004, 306]], "atoms_Å": "In 0.000 0.000 0.000; C -0.460 -4.243 1.574; C 0.131 -3.031 0.906; N -0.228 -1.833 1.312; C -1.160 -1.703 2.407; C 1.065 -3.276 -0.114; C 1.871 -2.379 -0.827; C 2.954 -2.998 -1.669; N 1.766 -1.063 -0.793; C 2.765 -0.266 -1.470; H -0.227 -4.253 2.641; H -1.549 -4.240 1.488; H -0.080 -5.161 1.131; H -1.356 -0.643 2.583; H -0.764 -2.123 3.339; H -2.125 -2.183 2.210; H 1.253 -4.320 -0.319; H 2.907 -2.640 -2.699; H 3.941 -2.729 -1.285; H 2.875 -4.083 -1.671; H 2.579 0.786 -1.259; H 2.746 -0.394 -2.559; H 3.779 -0.502 -1.128; C 1.450 3.170 2.890; C 1.001 2.492 1.625; N 1.023 1.172 1.568; C 1.587 0.436 2.678; C 0.615 3.342 0.580; C 0.358 3.051 -0.770; C 0.111 4.230 -1.670; N 0.346 1.839 -1.279; C 0.124 1.663 -2.694; H 0.906 2.789 3.757; H 2.510 2.980 3.074; H 1.304 4.246 2.829; H 1.002 0.542 3.600; H 1.612 -0.622 2.423; H 2.612 0.751 2.900; H 0.595 4.393 0.831; H 0.858 4.278 -2.466; H -0.864 4.147 -2.157; H 0.142 5.164 -1.114; H 0.122 0.596 -2.925; H 0.912 2.128 -3.297; H -0.836 2.070 -3.032"}}, {"species": "nacnac", "name": "the neutral radical of the N,N'-dimethyl-2,4-pentanediiminato ligand", "formula": "C7H13N2", "smiles": "C[N]C(C)=CC(C)=NC", "spin": "doublet", "⟨S²⟩_in_ωB97M-V": 0.799}], "run_times": ["search over shapes, conformers and spins, with the learned potential OrbMol-v2, 3 runs (22 to 67 atoms): 84 to 1,003 s each on 4 vCPUs (AMD EPYC).", "PBE0-D3(BJ) relaxations and vibrations, in the DFT code (67 atoms): 78 s on one H200.", "single points in four functionals, with PBE0's charges and bond orders, in the DFT code (67 atoms): 55 s on one H200.", "PBE0-D3(BJ) relaxations and vibrations, in the DFT code (45 atoms): 613 s on 32 vCPUs (AMD EPYC).", "single points in four functionals, with PBE0's charges and bond orders, in the DFT code (45 atoms): 191 s on 32 vCPUs (AMD EPYC).", "PBE0-D3(BJ) relaxations and vibrations, in the DFT code (22 atoms): 94 s on 8 vCPUs (AMD EPYC).", "single points in four functionals, with PBE0's charges and bond orders, in the DFT code (22 atoms): 58 s on 8 vCPUs (AMD EPYC).", "PBE0 single points without and with spin–orbit coupling, in the DFT code (67 atoms): 65 s on 32 vCPUs (AMD EPYC).", "PBE0 single points without and with spin–orbit coupling, in the DFT code (45 atoms): 851 s on 16 vCPUs (AMD EPYC).", "PBE0 single points without and with spin–orbit coupling, in the DFT code (22 atoms): 46 s on 8 vCPUs (AMD EPYC).", "PBE0-D3(BJ) single points of the two unrelaxed fragments, in the DFT code (45 atoms): 47 s on 32 vCPUs (Intel Xeon)."]}